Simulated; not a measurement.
{"material": "ZrO2 with uncompensated vacancies on 1.56% of the O sites, as a (111) film at +2% biaxial strain", "series": ["ZrO2 with n uncompensated anion vacancies, in a cell of 32 formula units, as a (111) film at +2% strain: the number n changes", "Fluorite oxides with 1 uncompensated anion vacancy, in a cell of 32 formula units, as a (111) film at +2% strain: the host changes", "ZrO2 with 1 uncompensated anion vacancy, in a cell of 32 formula units, as a (111) film: the strain changes"], "method": "Plane-wave PAW DFT in our DFT code, with static nuclei, in a neutral periodic cell of 32 formula units, Zr32O63. Structures were searched with the learned potential PET-MAD, which also proposed the steps, and relaxed on r²SCAN+rVV10's forces at the k-point (¼, ¼, ¼). Values in r²SCAN, PBEsol and LDA are each relaxed again in that functional, on its own lattice, and HSE06's are single points on the r²SCAN+rVV10 structures. Energies, gaps and charges are taken on four k-points that include Γ, after a search for lower electronic states, which also tries spin in the main method, and in the others if the gap is narrow. A gap is between the last filled and the first empty level there, a defect's included. The smooth cutoff is centred at 570 eV, or 510 eV in HSE06. The film is a bulk cell with no surfaces, whose plane is held at this strain from the same composition's stress-free polar phase (positive is tensile). It can stretch and shear out of that plane. The polar phase's long axis is a, its polar and spacer layers alternate along b, and its polar axis is c. Space groups are those of the pure oxides. Each phase was tested for a plateau by relaxing its atoms further, towards 0.001 eV/Å, and then its cell if they moved, and any fall of over 0.5 meV per formula unit was kept. Coordinations are Hoppe's effective ones, with their weighted bond lengths. Uncompensated vacancies were put in one at a time, and r²SCAN+rVV10 tried each on every distinct site of each stress-free phase. The search for the tetragonal phase leans against forms in which Hf and Zr lose their eighth bond, and of two searches for a sevenfold phase, one that keeps it whole is preferred to one that half collapses. Each rival phase is clamped to the same plane, in the lowest of the orientations that fit it best. The polar phase has the film's named orientation, and is listed again in its own lowest one, which is the fair match for its rivals. Lattices are in the first one's axes. The orientations that are tried follow the pure phase's shape and symmetry, so with dopants or vacancies an untried one can lie lower. The other methods keep the main one's orientations, which needn't be their lowest, as the functionals differ in how far they favour a denser one. A phase that wasn't found may last in an orientation that fits less well. Two cells' levels are lined up by the mean electrostatic potential at their O atoms. There is no vibrational, surface or interface energy.", "known_errors": ["The checks against measurements give mean differences, for r²SCAN+rVV10 unless another method is named. Our marks were set beforehand. A value's is in brackets, and changes between compositions or stresses have to be within 50% of their size, with 80% going the right way.", "The polar phase's lattice constants, against measured ones of HfO2 with Ce, Y or Zr and of ZrO2: 0.6% off on 16 values (mark 1%). This met our marks.", "The HSE06 gap, against a film of Hf0.5Zr0.5O2: 6% too high on 1 value (mark 10%). This met our marks.", "The tetragonal phase's energy over the monoclinic's at 0 K, against the heats of that change in hot HfO2 and ZrO2: 28% too high on 2 values (mark 30%); the change is 98% off. This missed our marks.", "Whether the dopants with which one lab found a high remanent polarisation (Y, La, Sr, Ba, Nd, Sm and Er) favour polar over monoclinic HfO2, at 6.25%, more than those with a low one (Al, Ga, In, Mg, Co and Ni): 42 of 42 pairs go the right way. This met our marks. The order within either group wasn't tested.", "Which way HfO2's phases move with more Y, Sr, Ba, Mg or Ce, against experiment: 5 of 6 go the right way. This met our marks. The wrong one is Mg's.", "Other dopants weren't checked, nor the effects of vacancies or strain.", "VASP's r²SCAN+rVV10 differs by 6% on 23 energies (of 36 meV per formula unit on average).", "In undoped crystals, on 33 energies (of 47 meV per formula unit on average), the differences from the RPA are 6% for r²SCAN+rVV10, 33% for r²SCAN, 13% for PBEsol, 35% for LDA and 50% for HSE06.", "A doped cell's stress-free phases are searched twice, the second time harder. So a lower form may remain.", "Another quasi-random arrangement of the dopants changed 84 energies between phases by 24% on average, and 28 meV per formula unit at most."], "energy_over_the_polar_phase_meV_per_formula_unit": {"monoclinic (P2₁/c)": {"r²SCAN+rVV10": -11.7, "r²SCAN": -13.7, "PBEsol": -18.9, "LDA": -13.9, "HSE06": -13.8, "methods_agree_on_the_sign": "yes"}, "antipolar orthorhombic (Pbca)": {"r²SCAN+rVV10": -4.3, "r²SCAN": 0.6, "PBEsol": -3.2, "LDA": -6.2, "HSE06": 3.9, "methods_agree_on_the_sign": "no"}, "tetragonal (P4₂/nmc)": {"r²SCAN+rVV10": 17.8, "r²SCAN": 18.0, "PBEsol": 18.5, "LDA": 8.9, "HSE06": 21.7, "methods_agree_on_the_sign": "yes"}, "best-oriented polar": {"r²SCAN+rVV10": 0.0, "r²SCAN": 0.0, "PBEsol": 0.0, "LDA": 0.0, "HSE06": 0.0, "methods_agree_on_the_sign": "too close to tell"}}, "lowest_of_these": {"r²SCAN+rVV10": "monoclinic", "r²SCAN": "monoclinic", "PBEsol": "monoclinic", "LDA": "monoclinic", "HSE06": "monoclinic"}, "changes": {"from": "ZrO2 with uncompensated vacancies on 1.56% of the O sites, as a (111) film at 0% biaxial strain", "the monoclinic (P2₁/c) phase's energy over that of the polar phase in the film's named orientation, in meV per formula unit": {"methods_agree_on_the_sign": "yes", "note": "In the other case a cell that this rests on has partly collapsed towards another phase or variant."}, "the antipolar orthorhombic (Pbca) phase's energy over that of the polar phase in the film's named orientation, in meV per formula unit": {"r²SCAN+rVV10": 10.2, "r²SCAN": 11.3, "PBEsol": 9.0, "LDA": 8.0, "HSE06": 11.9, "methods_agree_on_the_sign": "yes"}, "the tetragonal (P4₂/nmc) phase's energy over that of the polar phase in the film's named orientation, in meV per formula unit": {"r²SCAN+rVV10": -7.0, "r²SCAN": -10.2, "PBEsol": -6.7, "LDA": -1.6, "HSE06": -7.7, "methods_agree_on_the_sign": "too close to tell"}, "the best-oriented polar phase's energy over that of the polar phase in the film's named orientation, in meV per formula unit": {"r²SCAN+rVV10": 0.0, "r²SCAN": 0.0, "PBEsol": 0.0, "LDA": 0.0, "HSE06": 0.0, "methods_agree_on_the_sign": "too close to tell"}, "the polar phase's gap, in eV": {"r²SCAN+rVV10": -0.11, "r²SCAN": -0.11, "PBEsol": -0.11, "LDA": -0.12, "HSE06": -0.12, "methods_agree_on_the_sign": "yes"}, "the polar phase's last filled and first empty levels, in eV": {"HSE06": [0.07, -0.05]}}, "phases": {"polar orthorhombic (Pca2₁)": {"search": "PET-MAD relaxed 1 start, of which 1 kept this phase, and r²SCAN+rVV10 refined 2.", "r²SCAN+rVV10": {"a_b_c_A": [5.315, 5.105, 5.109], "angles_deg": [91.4, 91.4, 91.3], "volume_per_cation_site_A3": 34.62, "by_element": {"Zr": {"coordination": 6.5, "bond_A": 2.153, "bader_charge_e": 2.65}, "O": {"coordination": 3.4, "bond_A": 2.153, "bader_charge_e": -1.35}}, "mean_anion_shifts_from_fluorite_A": {"tetragonal_along_a": 0.371, "polar_along_c": 0.272, "antipolar_along_c": 0.268}, "mean_stress_in_the_plane_GPa": 6.2, "rms_shift_from_the_pure_phase_A": 0.05}, "r²SCAN": {"a_b_c_A": [5.33, 5.116, 5.122], "angles_deg": [91.4, 91.4, 91.3]}, "PBEsol": {"a_b_c_A": [5.298, 5.094, 5.095], "angles_deg": [91.4, 91.4, 91.3]}, "LDA": {"a_b_c_A": [5.254, 5.059, 5.055], "angles_deg": [91.4, 91.4, 91.4]}, "gap_eV": {"r²SCAN+rVV10": 1.58, "r²SCAN": 1.56, "PBEsol": 1.24, "LDA": 1.2, "HSE06": 2.2}, "lowest_sites_found": [{"what": "anion vacancy", "bonded_sites": ["Zr", "Zr", "Zr", "Zr"]}]}, "monoclinic (P2₁/c)": {"search": "PET-MAD relaxed 3 starts, of which 3 kept this phase, and r²SCAN+rVV10 refined 4.", "r²SCAN+rVV10": {"a_b_c_A": [5.12, 5.343, 4.972], "angles_deg": [90.2, 95.3, 90.8], "volume_per_cation_site_A3": 33.86, "by_element": {"Zr": {"coordination": 6.6, "bond_A": 2.14, "bader_charge_e": 2.64}, "O": {"coordination": 3.4, "bond_A": 2.137, "bader_charge_e": -1.34}}, "mean_stress_in_the_plane_GPa": -1.7}, "r²SCAN": {"a_b_c_A": [5.141, 5.352, 4.984], "angles_deg": [90.2, 95.3, 90.8]}, "PBEsol": {"a_b_c_A": [5.108, 5.335, 4.955], "angles_deg": [90.2, 95.4, 90.8]}, "LDA": {"a_b_c_A": [5.06, 5.301, 4.919], "angles_deg": [90.1, 95.4, 90.8]}, "gap_eV": {"r²SCAN+rVV10": 1.73, "r²SCAN": 1.7, "PBEsol": 1.33, "LDA": 1.29, "HSE06": 2.36}, "last_filled_and_first_empty_levels'_shifts_from_the_polar_phase_eV": {"HSE06": [-0.15, 0.01]}, "lowest_sites_found": [{"what": "anion vacancy", "bonded_sites": ["Zr", "Zr", "Zr", "Zr"]}]}, "antipolar orthorhombic (Pbca)": {"search": "PET-MAD relaxed 6 starts, of which 6 kept this phase, and r²SCAN+rVV10 refined 5.", "r²SCAN+rVV10": {"a_b_c_A": [5.307, 5.087, 5.112], "angles_deg": [91.6, 91.5, 91.6], "volume_per_cation_site_A3": 34.47, "by_element": {"Zr": {"coordination": 6.7, "bond_A": 2.162, "bader_charge_e": 2.65}, "O": {"coordination": 3.4, "bond_A": 2.161, "bader_charge_e": -1.35}}, "mean_stress_in_the_plane_GPa": 7.8}, "r²SCAN": {"a_b_c_A": [5.317, 5.1, 5.127], "angles_deg": [91.6, 91.5, 91.6]}, "PBEsol": {"a_b_c_A": [5.293, 5.077, 5.098], "angles_deg": [91.6, 91.5, 91.6]}, "LDA": {"a_b_c_A": [5.253, 5.042, 5.057], "angles_deg": [91.6, 91.4, 91.6]}, "gap_eV": {"r²SCAN+rVV10": 1.51, "r²SCAN": 1.49, "PBEsol": 1.13, "LDA": 1.09, "HSE06": 2.13}, "last_filled_and_first_empty_levels'_shifts_from_the_polar_phase_eV": {"HSE06": [-0.02, -0.09]}, "lowest_sites_found": [{"what": "anion vacancy", "bonded_sites": ["Zr", "Zr", "Zr", "Zr"]}]}, "tetragonal (P4₂/nmc)": {"search": "PET-MAD relaxed 3 starts, of which 3 kept this phase, and r²SCAN+rVV10 refined 2.", "r²SCAN+rVV10": {"a_b_c_A": [5.242, 5.113, 5.114], "angles_deg": [91.2, 92.2, 92.1], "volume_per_cation_site_A3": 34.21, "by_element": {"Zr": {"coordination": 6.2, "bond_A": 2.149, "bader_charge_e": 2.66}, "O": {"coordination": 3.2, "bond_A": 2.148, "bader_charge_e": -1.35}}, "mean_stress_in_the_plane_GPa": 4.4, "rms_shift_from_the_pure_phase_A": 0.07, "share_of_Hf_and_Zr_with_eight_bonds_of_those_that_vacancies_allow": 1}, "r²SCAN": {"a_b_c_A": [5.26, 5.123, 5.13], "angles_deg": [91.3, 92.1, 92.0]}, "PBEsol": {"a_b_c_A": [5.22, 5.102, 5.102], "angles_deg": [91.3, 92.3, 92.1]}, "LDA": {"a_b_c_A": [5.163, 5.066, 5.066], "angles_deg": [91.2, 92.4, 92.3]}, "gap_eV": {"r²SCAN+rVV10": 1.65, "r²SCAN": 1.62, "PBEsol": 1.32, "LDA": 1.18, "HSE06": 2.29}, "last_filled_and_first_empty_levels'_shifts_from_the_polar_phase_eV": {"HSE06": [0.03, 0.12]}, "lowest_sites_found": [{"what": "anion vacancy", "bonded_sites": ["Zr", "Zr", "Zr", "Zr"]}]}, "best-oriented polar": {"search": "PET-MAD relaxed 4 starts, of which 4 kept this phase, and r²SCAN+rVV10 refined 3.", "r²SCAN+rVV10": {"a_b_c_A": [5.315, 5.105, 5.109], "angles_deg": [91.4, 91.4, 91.3], "volume_per_cation_site_A3": 34.62, "by_element": {"Zr": {"coordination": 6.5, "bond_A": 2.153, "bader_charge_e": 2.65}, "O": {"coordination": 3.4, "bond_A": 2.153, "bader_charge_e": -1.35}}, "mean_stress_in_the_plane_GPa": 6.2}, "r²SCAN": {"a_b_c_A": [5.33, 5.116, 5.122], "angles_deg": [91.4, 91.4, 91.3]}, "PBEsol": {"a_b_c_A": [5.299, 5.094, 5.095], "angles_deg": [91.4, 91.4, 91.3]}, "LDA": {"a_b_c_A": [5.254, 5.059, 5.055], "angles_deg": [91.4, 91.4, 91.4]}, "gap_eV": {"r²SCAN+rVV10": 1.57, "r²SCAN": 1.56, "PBEsol": 1.24, "LDA": 1.2, "HSE06": 2.19}, "last_filled_and_first_empty_levels'_shifts_from_the_polar_phase_eV": {"HSE06": [0.01, 0.0]}}, "non-polar orthorhombic (Pbcn)": {"not_found": "It wasn't found without stress, so it wasn't tried as a film."}}, "r²SCAN+rVV10_structure_of_the_polar_phase": {"cell_A": [[10.629, -0.118, -0.135], [-0.122, 10.208, -0.135], [-0.122, -0.118, 10.216]], "fractional_positions": {"Zr": "0.0166 0.0088 0.0014; 0.0166 0.0101 0.4973; 0.9827 0.2466 0.2556; 0.9851 0.2420 0.7523; 0.0156 0.5097 0.9986; 0.0153 0.5114 0.5010; 0.9861 0.7431 0.2513; 0.9862 0.7434 0.7528; 0.2371 0.0061 0.2449; 0.2344 0.0045 0.7488; 0.2646 0.2406 0.9987; 0.2648 0.2421 0.4983; 0.2341 0.5052 0.2490; 0.2341 0.5051 0.7492; 0.2650 0.7410 0.9984; 0.2644 0.7430 0.4987; 0.5161 0.0091 0.9995; 0.5142 0.0097 0.4995; 0.4850 0.2422 0.2525; 0.4856 0.2419 0.7520; 0.5154 0.5091 0.9992; 0.5150 0.5101 0.5000; 0.4849 0.7413 0.2512; 0.4865 0.7421 0.7518; 0.7338 0.0049 0.2507; 0.7344 0.0061 0.7490; 0.7657 0.2423 0.9993; 0.7636 0.2421 0.5006; 0.7331 0.5068 0.2499; 0.7343 0.5055 0.7496; 0.7652 0.7417 0.9990; 0.7647 0.7424 0.5001", "O": "0.1152 0.1409 0.3679; 0.1378 0.1417 0.6258; 0.1141 0.1432 0.8829; 0.0677 0.4030 0.1719; 0.1799 0.4061 0.4264; 0.0661 0.4061 0.6759; 0.1819 0.4068 0.9263; 0.1378 0.6409 0.1257; 0.1133 0.6405 0.3745; 0.1387 0.6414 0.6257; 0.1140 0.6396 0.8745; 0.0678 0.9090 0.1762; 0.1804 0.9065 0.4287; 0.0657 0.9071 0.6752; 0.1811 0.9034 0.9232; 0.3859 0.1061 0.1253; 0.3647 0.1071 0.3764; 0.3870 0.1072 0.6251; 0.3642 0.1055 0.8754; 0.3135 0.3370 0.1809; 0.4302 0.3419 0.4273; 0.3180 0.3415 0.6779; 0.4316 0.3398 0.9290; 0.3867 0.6043 0.1250; 0.3635 0.6065 0.3755; 0.3877 0.6078 0.6250; 0.3647 0.6061 0.8754; 0.3181 0.8388 0.1770; 0.4306 0.8413 0.4266; 0.3183 0.8421 0.6780; 0.4314 0.8408 0.9276; 0.6401 0.1396 0.1260; 0.6130 0.1407 0.3754; 0.6376 0.1409 0.6262; 0.6139 0.1404 0.8754; 0.5648 0.4058 0.1759; 0.6807 0.4065 0.4271; 0.5664 0.4056 0.6756; 0.6812 0.4058 0.9269; 0.6379 0.6411 0.1259; 0.6132 0.6409 0.3756; 0.6386 0.6407 0.6260; 0.6142 0.6402 0.8750; 0.5664 0.9055 0.1756; 0.6811 0.9064 0.4264; 0.5666 0.9056 0.6746; 0.6814 0.9058 0.9261; 0.8946 0.1121 0.1246; 0.8632 0.1078 0.3760; 0.8873 0.1071 0.6246; 0.8638 0.1065 0.8754; 0.8160 0.3432 0.1788; 0.9295 0.3427 0.4309; 0.8176 0.3408 0.6795; 0.9299 0.3421 0.9264; 0.8876 0.6077 0.1255; 0.8637 0.6077 0.3760; 0.8875 0.6079 0.6256; 0.8640 0.6059 0.8758; 0.8190 0.8434 0.1772; 0.9300 0.8425 0.4267; 0.8177 0.8415 0.6790; 0.9320 0.8384 0.9291"}}, "notes_on_the_results": {"doubts": ["Of the Hf and Zr that could have eight bonds in the tetragonal cell, fewer keep them in r²SCAN (43%) than in r²SCAN+rVV10 (100%). So that cell has distorted there, and part of the difference between the functionals is one of structure."]}, "run_times": ["one phase's search with PET-MAD, and its r²SCAN+rVV10 relaxations in our DFT code, 5 runs (96 atoms): 53 to 155 s each on 4 vCPUs (AMD EPYC).", "r²SCAN+rVV10 single points in our DFT code with a vacancy on each distinct site, and relaxations with steps from PET-MAD, 4 runs (95 atoms): 290 to 429 s each on 4 vCPUs (AMD EPYC).", "tighter r²SCAN+rVV10 relaxations of the phases in our DFT code, 6 runs (95 atoms): 45 to 91 s each on 8 vCPUs (AMD EPYC, AMD EPYC 9755).", "one phase's r²SCAN+rVV10 relaxations in our DFT code as a clamped film, with starts and steps from PET-MAD, 5 runs (95 atoms): 450 to 796 s each on 8 vCPUs (AMD EPYC, AMD EPYC 9755, Intel Xeon).", "r²SCAN+rVV10 single points in our DFT code, with a search for lower electronic states and Bader charges (95 atoms): 3,817 s on 8 vCPUs (AMD EPYC 9755).", "the phases, bands and saddle relaxed again in r²SCAN, in our DFT code, with steps from PET-MAD (95 atoms): 3,702 s on 8 vCPUs (AMD EPYC 9755).", "tighter r²SCAN relaxations of the phases in our DFT code (95 atoms): 298 s on 8 vCPUs (AMD EPYC 9755).", "r²SCAN single points in our DFT code, with a search for lower electronic states (95 atoms): 624 s on 8 vCPUs (AMD EPYC 9755).", "the phases, bands and saddle relaxed again in PBEsol, in our DFT code, with steps from PET-MAD (95 atoms): 2,802 s on 8 vCPUs (Intel Xeon Platinum 8488C).", "tighter PBEsol relaxations of the phases in our DFT code (95 atoms): 256 s on 8 vCPUs (Intel Xeon 6975P-C).", "PBEsol single points in our DFT code, with a search for lower electronic states (95 atoms): 172 s on 8 vCPUs (AMD EPYC 9755).", "the phases, bands and saddle relaxed again in LDA, in our DFT code, with steps from PET-MAD (95 atoms): 2,610 s on 8 vCPUs (AMD EPYC 9755).", "tighter LDA relaxations of the phases in our DFT code (95 atoms): 186 s on 8 vCPUs (AMD EPYC 9755).", "LDA single points in our DFT code, with a search for lower electronic states (95 atoms): 140 s on 8 vCPUs (AMD EPYC 9755).", "HSE06 single points in our DFT code, with a search for lower electronic states (95 atoms): 121 s on one H100."]}